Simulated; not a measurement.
{"material": "3 layers of MoS₂, stacked as AbA CaC AbA, in a vertical field", "series": ["3 layers of MoS₂, stacked as AbA CaC AbA: the vertical field changes"], "method": "Plane-wave PAW DFT in VASP, for free-standing layers, in r²SCAN+rVV10, rev-vdW-DF2 and LDA at 380 eV and 12×12 k-points. Each method's structures were relaxed with no field or carriers, and their atoms are held, so only the electrons respond. A uniform field is applied across the layers, with a dipole correction. The stated field is the one in the vacuum, which is D/ε₀, and is positive upward. HSE06 gives single points on the r²SCAN+rVV10 structures, at 350 eV and 9×9 k-points. Levels are generalised Kohn–Sham ones, on the mesh and the lines of symmetry, or for HSE06 on its mesh and at the main method's edges and valleys. There is no spin or spin–orbit coupling. Each layer's type of structure is assumed, and it may never have been made in that form. The FFT grids are set by hand, so that compared runs share them, and VASP warns wherever one is under its accurate size.", "definitions": "A stacking's letters are its planes' sites from the bottom, with capitals for the anions and a space between layers. The potential's step is the electrostatic potential in the vacuum above less that below, and so is positive where the dipole points up. Here the applied field's own drop is taken out, so the step has the layers' own dipole and the induced one. The screened thickness is the step's slope against the field, which for a uniform slab is its thickness times 1 − 1/ε. A gap is null where it wasn't calculated, or where the vacuum's own levels come near the conduction edge. Each list runs over the stated points.", "known_errors": ["The response to a field wasn't checked against measurements. With no field, r²SCAN+rVV10's steps are 10% off measured ones in bilayers and 20% in thicker stacks, for BN and dichalcogenides. It puts MoS₂'s above those of WS₂, MoSe₂ and WSe₂, where the one study of all four puts it lowest.", "With the atoms held, the lattice's own response is missing.", "Band edges and gaps weren't checked against measurements. These methods' gaps, HSE06's included, are usually under a free layer's quasiparticle gap."], "fields_V_per_nm": [-2, -1, -0.4, 0, 0.4, 1, 2], "stack": {"potential's_step_mV": {"r²SCAN+rVV10": [-3079.4, -1539.6, -615.9, 0.0, 615.8, 1539.6, 3079.4], "rev-vdW-DF2": [-3137.4, -1568.7, -627.5, 0.0, 627.5, 1568.6, 3140.5], "LDA": [-3120.1, -1560.1, -624.1, 0.0, 624.1, 1560.1, 3120.1], "HSE06": [-3041.3, null, null, 0.0, null, null, 3041.4]}, "screened_thickness_A": {"r²SCAN+rVV10": 15.4, "rev-vdW-DF2": 15.69, "LDA": 15.6, "HSE06": 15.21}, "gap_eV": {"r²SCAN+rVV10": [0.968, 1.112, 1.175, 1.177, 1.175, 1.112, 0.968], "rev-vdW-DF2": [0.992, 1.053, 1.07, 1.074, 1.07, 1.053, 0.992], "LDA": [0.904, 0.942, 0.953, 0.955, 0.953, 0.942, 0.904], "HSE06": [1.352, null, null, 1.587, null, null, 1.352]}}, "r²SCAN+rVV10_structure_of_the_stack": {"cell_A": [[2.7463, -1.5856, 0.0], [2.7463, 1.5856, 0.0], [0.0, 0.0, 30.0]], "fractional_positions": {"S": "0.0000 0.0000 0.2407; 0.0000 0.0000 0.3446; 0.6667 0.6667 0.4481; 0.6667 0.6667 0.5519; 0.0000 0.0000 0.6554; 0.0000 0.0000 0.7593", "Mo": "0.3333 0.3333 0.2926; 0.0000 0.0000 0.5000; 0.3333 0.3333 0.7074"}}, "run_times": ["r²SCAN+rVV10 relaxation in VASP, 2 runs (3 atoms): 91 to 117 s each on 8 vCPUs (AMD EPYC).", "r²SCAN+rVV10 relaxation in VASP (9 atoms): 232 s on 16 vCPUs (AMD EPYC).", "r²SCAN+rVV10 single point and bands in a field in VASP, 6 runs (9 atoms): 186 to 891 s each on 16 vCPUs (AMD EPYC).", "r²SCAN+rVV10 single point and bands in VASP (9 atoms): 240 s on 16 vCPUs (AMD EPYC).", "rev-vdW-DF2 relaxation in VASP, 2 runs (3 to 9 atoms): 71 to 252 s each on 8 vCPUs (AMD EPYC).", "rev-vdW-DF2 single point and bands in a field in VASP, 6 runs (9 atoms): 110 to 327 s each on 16 vCPUs (AMD EPYC).", "rev-vdW-DF2 single point and bands in VASP (9 atoms): 108 s on 16 vCPUs (Intel Xeon).", "LDA relaxation in VASP, 2 runs (3 to 9 atoms): 29 to 118 s each on 8 vCPUs (AMD EPYC).", "LDA single point and bands in a field in VASP, 6 runs (9 atoms): 73 to 233 s each on 16 vCPUs (AMD EPYC).", "LDA single point and bands in VASP (9 atoms): 97 s on 16 vCPUs (AMD EPYC).", "HSE06-D3(BJ) single point in VASP, 3 runs (9 atoms): 1,953 to 3,136 s each on 32 vCPUs (AMD EPYC, Intel Xeon)."]}